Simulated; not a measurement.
{"material": "I-4 Ni₃P(110) on P6₃/mmc Mg(0001)", "family": "joints between two conductors", "design": {"substrate": "Mg", "film": "Ni3P", "fit": 1}, "method": "One abrupt interface between two stoichiometric slabs in vacuum, at 0 K, with the film strained to the substrate. Indices are on the axes of each space group's standard setting. Each crystal was relaxed beforehand in r²SCAN+rVV10 in VASP. The learned potential PET-MAD ranked its faces and endings, and with D3 chose the arrangement, and but for magnetic metals and some other magnets set the film's thinning and inner displacements and each slab's far face, which DFT holds as they are. r²SCAN+rVV10 in our DFT code (PAW, 480 eV, dipole correction) relaxed up to 6 Å on each side of the interface, and the same atoms of each slab alone, for up to three pairs of endings. The values are those of the pair with the highest work of separation less the cost of its two cuts, which is the potential's less what the bare slabs gain in DFT.", "check_against_measurements": {"summary": "The works were compared with published values for 30 pairs. The 6 pairs of solid elements, whose values rest on estimated surface energies, were 0.27 J/m² off (root mean square), but the 24 of a metal on a carbide, nitride or boride, mostly measured as liquid drops and then raised by 28% (the median by which the solid metals' calculated surface energies exceed their liquids' measured surface tensions), were 1.3 J/m² too high on average, and their differences hardly beat predicting none (1.15 against 1.26 J/m²). The work functions of 41 faces, nearly all of elements, were 0.31 eV off, and 0.11 eV too low on average. Works between other compounds, and the distance, are unchecked. About a fifth of the library was added after this comparison: most of its magnets, ordered alloys and semimetals, every crystal of over 24 atoms, and those with Pr, Nd or a noble gas.", "properties": {"work of separation": {"bar": "missed, with an error in a change of 1.18 J/m², against a bar of 0.45 and 1.44 for predicting no change", "least_change_taken_as_resolved": "1.45 J/m²"}, "contact potential": {"bar": "missed, with an error in a change of 0.41 eV, against a bar of 0.30 and 0.82 for predicting no change", "least_change_taken_as_resolved": "0.45 eV"}}}, "warnings": ["Nothing tests how far the two crystals would react in time, or whether this interface could be grown. Other faces, endings or oxygen contents can give very different values."], "substrate": {"formula": "Mg", "space_group": "P6_3/mmc", "lattice_lengths_A": [3.142, 3.142, 5.236], "face": "(0001)", "cells_in_the_ending": 1, "outer_planes_before_relaxing": "Mg, Mg at 2.6 Å", "bare_work_function_eV": 3.89}, "film": {"formula": "Ni3P", "space_group": "I-4", "lattice_lengths_A": [8.844, 8.844, 4.317], "face": "(110)", "cells_in_the_ending": 1, "outer_planes_before_relaxing": "Ni₂, NiP at 0.4 Å, P at 1.0 Å, Ni at 1.3 Å", "on_the_relaxed_bare_face": "each element's outermost atom lies at a depth of 0.0 Å for Ni and 0.2 Å for P", "note": "The lattice lengths are the unstrained crystal's, and the bare levels the strained film's.", "bare_work_function_eV": 4.89}, "fit": "5 cells of Ni₃P(110) on 16 of Mg(0001), with [1-1-5] along [11-20], in 136.8 Å² and 240 atoms; the film is strained by +0.8% and +0.5% in the plane and −0.4% along its normal", "values": {"work_of_separation_J_per_m2": 2.23, "shortest_distance_across_A": 2.44, "contact_potential_eV": 1.01}, "standard_errors": {}, "definitions": {"work_of_separation_J_per_m2": "The energy to part the interface into two relaxed slabs, with the film still strained.", "shortest_distance_across_A": "The shortest distance between an atom of the substrate and one of the film.", "contact_potential_eV": "The film's work function less the substrate's, on the bare faces that join."}, "search": ["the learned potential PET-MAD, with D3's dispersion, relaxed 32 placings, and has a work of separation of 2.43 J/m² for this one", "Mg ends, before relaxing and in one cell of its face, in Mg, Mg at 2.6 Å", "Ni₃P ends, before relaxing and in one cell of its face, in Ni₂, NiP at 0.4 Å, P at 1.0 Å, Ni at 1.3 Å"], "other_endings": [], "bonding": "shortest distance across 2.44 Å (Ni–Mg, the film's atom first); contacts within 1.17 times their covalent radii and 0.7 Å of both atoms' shortest: Ni–Mg 28.5 per nm² at 2.44–3.08 Å, P–Mg 5.1 per nm² at 2.56–2.87 Å", "structure": {"cell_A": [[12.567, 0.0, 0.0], [-6.284, 10.883, 0.0], [0.0, 0.0, 38.4]], "symbols": "Mg Mg Mg Mg Mg Mg Mg Mg Mg Mg Mg Mg Mg Mg Mg Mg Mg Mg Mg Mg Mg Mg Mg Mg Mg Mg Mg Mg Mg Mg Mg Mg Mg Mg Mg Mg Mg Mg Mg Mg Mg Mg Mg Mg Mg Mg Mg Mg Mg Mg Mg Mg Mg Mg Mg Mg Mg Mg Mg Mg Mg Mg Mg Mg Mg Mg Mg Mg Mg Mg Mg Mg Mg Mg Mg Mg Mg Mg Mg Mg Ni Ni P Ni P Ni Ni Ni Ni Ni Ni P Ni P Ni Ni Ni Ni P Ni P Ni Ni Ni Ni Ni Ni P Ni P Ni Ni Ni Ni P Ni P Ni Ni Ni Ni Ni Ni P Ni P Ni Ni Ni Ni P Ni P Ni Ni Ni Ni Ni Ni P Ni P Ni Ni Ni Ni P Ni P Ni Ni Ni Ni Ni Ni P Ni P Ni Ni Ni Ni P Ni P Ni Ni Ni Ni Ni Ni P Ni P Ni Ni Ni Ni P Ni P Ni Ni Ni Ni Ni Ni P Ni P Ni Ni Ni Ni P Ni P Ni Ni Ni Ni Ni Ni P Ni P Ni Ni Ni Ni P Ni P Ni Ni Ni Ni Ni Ni P Ni P Ni Ni Ni Ni P Ni P Ni Ni Ni Ni Ni Ni P Ni P Ni Ni", "substrate_atoms": 80, "positions_from_the_learned_potential_A": [[1.57, 0.91, 7.6], [0.0, 1.81, 10.22], [1.57, 0.91, 12.82], [0.1, 1.86, 15.34], [1.68, 0.98, 17.91], [0.0, 3.63, 7.6], [-1.57, 4.53, 10.22], [0.0, 3.63, 12.82], [-1.52, 4.46, 15.42], [0.32, 3.91, 18.41], [-1.57, 6.35, 7.6], [-3.14, 7.25, 10.22], [-1.57, 6.35, 12.82], [-3.18, 7.2, 15.37], [-1.62, 6.22, 17.87], [-3.14, 9.07, 7.6], [-4.71, 9.98, 10.22], [-3.14, 9.07, 12.82], [-4.76, 10.0, 15.41], [-3.37, 8.87, 17.88], [4.71, 0.91, 7.6], [3.14, 1.81, 10.22], [4.71, 0.91, 12.82], [3.21, 1.83, 15.4], [4.77, 0.67, 18.39], [3.14, 3.63, 7.6], [1.57, 4.53, 10.22], [3.14, 3.63, 12.82], [1.6, 4.55, 15.4], [3.3, 3.67, 17.86], [1.57, 6.35, 7.6], [0.0, 7.25, 10.22], [1.57, 6.35, 12.82], [-0.04, 7.22, 15.33], [1.53, 6.54, 17.86], [0.0, 9.07, 7.6], [-1.57, 9.98, 10.22], [0.0, 9.07, 12.82], [-1.64, 9.98, 15.45], [-0.17, 8.95, 17.84], [7.85, 0.91, 7.6], [6.28, 1.81, 10.22], [7.85, 0.91, 12.82], [6.24, 1.79, 15.4], [7.88, 0.73, 17.73], [6.28, 3.63, 7.6], [4.71, 4.53, 10.22], [6.28, 3.63, 12.82], [4.8, 4.6, 15.46], [6.38, 3.33, 18.07], [4.71, 6.35, 7.6], [3.14, 7.25, 10.22], [4.71, 6.35, 12.82], [3.18, 7.25, 15.42], [4.53, 6.43, 18.4], [3.14, 9.07, 7.6], [1.57, 9.98, 10.22], [3.14, 9.07, 12.82], [1.53, 9.91, 15.3], [3.11, 9.15, 17.84], [11.0, 0.91, 7.6], [9.43, 1.81, 10.22], [11.0, 0.91, 12.82], [9.39, 1.81, 15.32], [11.08, 1.23, 17.73], [9.43, 3.63, 7.6], [7.86, 4.53, 10.22], [9.43, 3.63, 12.82], [7.86, 4.51, 15.41], [9.44, 3.56, 17.92], [7.85, 6.35, 7.6], [6.28, 7.25, 10.22], [7.85, 6.35, 12.82], [6.27, 7.33, 15.53], [7.68, 6.18, 18.03], [6.28, 9.07, 7.6], [4.71, 9.98, 10.22], [6.28, 9.07, 12.82], [4.71, 10.03, 15.39], [6.14, 9.31, 18.24], [-1.52, 5.4, 30.8], [0.56, 3.8, 30.75], [0.67, 5.93, 30.63], [0.77, 1.26, 30.53], [11.19, 0.65, 30.23], [-1.3, 2.81, 29.75], [-2.67, 4.97, 28.75], [-0.18, 4.95, 28.68], [1.04, 2.88, 28.39], [-0.24, 0.72, 28.27], [-1.51, 3.04, 27.36], [0.26, 6.24, 27.03], [-1.81, 5.5, 26.47], [11.0, 1.04, 26.51], [0.27, 4.19, 26.15], [0.65, 1.62, 26.09], [0.41, 6.33, 24.77], [-1.3, 2.58, 24.78], [-1.17, 4.73, 24.36], [11.31, 0.11, 24.43], [0.45, 1.54, 23.87], [0.58, 3.76, 23.51], [-0.78, 6.07, 22.57], [-2.06, 3.89, 22.48], [-0.94, 1.79, 22.22], [1.64, 1.79, 22.1], [0.34, 4.18, 21.12], [-1.62, 5.18, 20.69], [-0.0, 6.71, 20.04], [0.24, 2.06, 20.37], [-1.62, 3.09, 19.96], [11.29, 0.43, 20.01], [3.51, 1.05, 30.8], [-0.7, 10.33, 30.75], [5.7, 1.58, 30.63], [-0.49, 7.79, 30.53], [-2.63, 7.18, 30.23], [-2.56, 9.34, 29.75], [2.35, 0.62, 28.75], [4.85, 0.6, 28.68], [-0.22, 9.41, 28.39], [-1.5, 7.25, 28.27], [-2.77, 9.57, 27.36], [5.29, 1.89, 27.03], [3.21, 1.15, 26.47], [-2.82, 7.57, 26.51], [-0.99, 10.72, 26.15], [-0.61, 8.15, 26.09], [5.46, 1.99, 24.79], [-2.54, 9.1, 24.78], [3.86, 0.38, 24.4], [-2.44, 6.64, 24.43], [-0.77, 8.07, 23.84], [-0.67, 10.3, 23.53], [4.23, 1.73, 22.65], [-3.33, 10.44, 22.54], [-2.17, 8.36, 22.22], [0.43, 8.31, 22.04], [-0.88, 10.77, 21.18], [3.4, 0.88, 20.81], [5.01, 2.42, 20.22], [-0.95, 8.7, 20.39], [-2.79, 9.74, 20.07], [-2.61, 7.13, 19.97], [2.25, 7.58, 30.8], [4.33, 5.98, 30.75], [4.44, 8.11, 30.63], [4.54, 3.44, 30.53], [2.39, 2.82, 30.23], [2.47, 4.99, 29.75], [1.1, 7.15, 28.75], [3.59, 7.13, 28.68], [4.81, 5.05, 28.39], [3.53, 2.9, 28.27], [2.26, 5.22, 27.36], [4.03, 8.42, 27.03], [1.96, 7.68, 26.47], [2.21, 3.21, 26.51], [4.04, 6.37, 26.15], [4.42, 3.8, 26.09], [4.17, 8.51, 24.79], [2.46, 4.75, 24.78], [2.58, 6.9, 24.37], [2.53, 2.29, 24.43], [4.22, 3.72, 23.86], [4.34, 5.94, 23.54], [2.95, 8.24, 22.61], [1.7, 6.05, 22.48], [2.84, 3.97, 22.2], [5.44, 3.99, 22.11], [4.12, 6.38, 21.16], [2.15, 7.33, 20.71], [3.84, 8.84, 20.22], [4.05, 4.34, 20.39], [2.18, 5.26, 19.92], [2.38, 2.65, 19.94], [7.28, 3.22, 30.8], [9.35, 1.62, 30.75], [9.47, 3.76, 30.63], [3.28, 9.97, 30.53], [1.14, 9.35, 30.23], [7.49, 0.64, 29.75], [6.12, 2.8, 28.75], [8.62, 2.78, 28.68], [9.83, 0.7, 28.39], [2.27, 9.43, 28.27], [7.29, 0.86, 27.36], [9.06, 4.07, 27.03], [6.98, 3.33, 26.47], [0.95, 9.74, 26.51], [9.06, 2.02, 26.15], [3.16, 10.33, 26.09], [9.25, 4.17, 24.78], [7.5, 0.4, 24.78], [7.63, 2.56, 24.39], [1.29, 8.81, 24.42], [2.95, 10.25, 23.85], [9.36, 1.6, 23.51], [8.01, 3.9, 22.64], [6.72, 1.73, 22.53], [1.59, 10.52, 22.16], [4.15, 10.49, 22.1], [9.14, 2.03, 21.11], [7.19, 3.05, 20.77], [8.8, 4.58, 20.17], [2.79, 10.86, 20.3], [7.13, 1.01, 20.03], [1.28, 9.22, 19.89], [6.02, 9.75, 30.8], [-4.47, 8.15, 30.75], [-4.36, 10.29, 30.63], [8.31, 5.61, 30.53], [6.16, 5.0, 30.23], [6.24, 7.17, 29.75], [4.87, 9.33, 28.75], [-5.21, 9.31, 28.68], [-3.99, 7.23, 28.39], [7.3, 5.08, 28.27], [6.03, 7.39, 27.36], [-4.76, 10.6, 27.03], [5.73, 9.86, 26.47], [5.98, 5.39, 26.51], [-4.76, 8.55, 26.15], [8.19, 5.97, 26.09], [-4.58, 10.69, 24.8], [6.24, 6.92, 24.8], [6.36, 9.08, 24.42], [6.31, 4.46, 24.43], [8.03, 5.9, 23.89], [-4.44, 8.12, 23.55], [-5.83, 10.42, 22.69], [5.44, 8.23, 22.58], [6.61, 6.15, 22.3], [-3.31, 6.13, 22.14], [-4.6, 8.62, 21.18], [5.93, 9.51, 20.87], [1.27, 0.11, 20.24], [7.86, 6.54, 20.54], [6.01, 7.49, 20.11], [6.24, 4.95, 20.02]], "relaxed_positions_A": [[1.57, 0.91, 7.6], [0.0, 1.81, 10.22], [1.57, 0.91, 12.82], [0.09, 1.87, 15.34], [1.69, 0.97, 17.92], [0.0, 3.63, 7.6], [-1.57, 4.53, 10.22], [0.0, 3.63, 12.82], [-1.53, 4.46, 15.43], [0.3, 3.9, 18.41], [-1.57, 6.35, 7.6], [-3.14, 7.25, 10.22], [-1.57, 6.35, 12.82], [-3.18, 7.19, 15.39], [-1.62, 6.21, 17.88], [-3.14, 9.07, 7.6], [-4.71, 9.98, 10.22], [-3.14, 9.07, 12.82], [-4.77, 10.0, 15.42], [-3.37, 8.87, 17.91], [4.71, 0.91, 7.6], [3.14, 1.81, 10.22], [4.71, 0.91, 12.82], [3.2, 1.83, 15.39], [4.78, 0.65, 18.41], [3.14, 3.63, 7.6], [1.57, 4.53, 10.22], [3.14, 3.63, 12.82], [1.59, 4.54, 15.4], [3.28, 3.66, 17.86], [1.57, 6.35, 7.6], [0.0, 7.25, 10.22], [1.57, 6.35, 12.82], [-0.04, 7.22, 15.32], [1.53, 6.53, 17.86], [0.0, 9.07, 7.6], [-1.57, 9.98, 10.22], [0.0, 9.07, 12.82], [-1.64, 9.98, 15.46], [-0.16, 8.93, 17.83], [7.85, 0.91, 7.6], [6.28, 1.81, 10.22], [7.85, 0.91, 12.82], [6.24, 1.78, 15.39], [7.89, 0.73, 17.75], [6.28, 3.63, 7.6], [4.71, 4.53, 10.22], [6.28, 3.63, 12.82], [4.79, 4.6, 15.46], [6.35, 3.33, 18.05], [4.71, 6.35, 7.6], [3.14, 7.25, 10.22], [4.71, 6.35, 12.82], [3.17, 7.25, 15.43], [4.51, 6.42, 18.41], [3.14, 9.07, 7.6], [1.57, 9.98, 10.22], [3.14, 9.07, 12.82], [1.52, 9.91, 15.3], [3.11, 9.14, 17.86], [11.0, 0.91, 7.6], [9.43, 1.81, 10.22], [11.0, 0.91, 12.82], [9.39, 1.8, 15.33], [11.09, 1.23, 17.73], [9.43, 3.63, 7.6], [7.86, 4.53, 10.22], [9.43, 3.63, 12.82], [7.86, 4.51, 15.41], [9.42, 3.55, 17.94], [7.85, 6.35, 7.6], [6.28, 7.25, 10.22], [7.85, 6.35, 12.82], [6.27, 7.33, 15.53], [7.67, 6.17, 18.02], [6.28, 9.07, 7.6], [4.71, 9.98, 10.22], [6.28, 9.07, 12.82], [4.7, 10.03, 15.4], [6.14, 9.31, 18.24], [-1.52, 5.4, 30.83], [0.55, 3.8, 30.79], [0.67, 5.93, 30.66], [0.76, 1.26, 30.56], [11.18, 0.65, 30.26], [-1.31, 2.81, 29.79], [-2.68, 4.97, 28.78], [-0.18, 4.95, 28.72], [1.03, 2.88, 28.43], [-0.24, 0.72, 28.3], [-1.52, 3.04, 27.4], [0.26, 6.24, 27.07], [-1.82, 5.5, 26.5], [11.0, 1.04, 26.54], [0.26, 4.19, 26.19], [0.64, 1.62, 26.12], [0.41, 6.33, 24.79], [-1.3, 2.57, 24.8], [-1.18, 4.73, 24.38], [11.32, 0.11, 24.46], [0.46, 1.55, 23.89], [0.58, 3.78, 23.53], [-0.77, 6.07, 22.59], [-2.06, 3.89, 22.49], [-0.94, 1.79, 22.24], [1.64, 1.81, 22.11], [0.35, 4.17, 21.14], [-1.59, 5.19, 20.69], [0.01, 6.73, 20.04], [0.23, 2.05, 20.38], [-1.62, 3.09, 19.99], [11.27, 0.42, 20.02], [3.51, 1.04, 30.83], [-0.71, 10.33, 30.79], [5.69, 1.58, 30.66], [-0.5, 7.79, 30.56], [-2.64, 7.18, 30.26], [-2.56, 9.34, 29.79], [2.35, 0.62, 28.78], [4.84, 0.6, 28.72], [-0.22, 9.41, 28.43], [-1.5, 7.25, 28.3], [-2.77, 9.57, 27.4], [5.28, 1.89, 27.07], [3.21, 1.15, 26.5], [-2.83, 7.57, 26.54], [-0.99, 10.72, 26.19], [-0.61, 8.15, 26.12], [5.47, 1.99, 24.81], [-2.54, 9.1, 24.8], [3.86, 0.38, 24.42], [-2.43, 6.64, 24.45], [-0.76, 8.08, 23.86], [-0.67, 10.31, 23.55], [4.23, 1.74, 22.68], [-3.34, 10.43, 22.57], [-2.16, 8.35, 22.24], [0.43, 8.32, 22.05], [-0.89, 10.78, 21.2], [3.4, 0.89, 20.83], [5.03, 2.42, 20.22], [-0.96, 8.7, 20.4], [-2.8, 9.74, 20.11], [-2.62, 7.12, 19.99], [2.25, 7.58, 30.83], [4.32, 5.98, 30.79], [4.44, 8.11, 30.66], [4.53, 3.44, 30.56], [2.39, 2.82, 30.26], [2.46, 4.99, 29.79], [1.09, 7.15, 28.78], [3.59, 7.13, 28.72], [4.8, 5.05, 28.43], [3.53, 2.9, 28.3], [2.25, 5.22, 27.4], [4.03, 8.42, 27.07], [1.95, 7.68, 26.5], [2.2, 3.21, 26.54], [4.03, 6.37, 26.19], [4.41, 3.8, 26.12], [4.17, 8.51, 24.81], [2.47, 4.74, 24.8], [2.57, 6.9, 24.39], [2.54, 2.28, 24.45], [4.24, 3.73, 23.89], [4.34, 5.96, 23.56], [2.95, 8.24, 22.63], [1.7, 6.05, 22.5], [2.84, 3.96, 22.23], [5.43, 3.99, 22.12], [4.12, 6.38, 21.17], [2.16, 7.34, 20.72], [3.84, 8.84, 20.25], [4.04, 4.33, 20.4], [2.17, 5.26, 19.94], [2.37, 2.64, 19.95], [7.28, 3.22, 30.83], [9.35, 1.62, 30.79], [9.46, 3.76, 30.66], [3.27, 9.97, 30.56], [1.13, 9.35, 30.26], [7.49, 0.64, 29.79], [6.12, 2.8, 28.78], [8.61, 2.78, 28.72], [9.83, 0.7, 28.43], [2.27, 9.43, 28.3], [7.28, 0.86, 27.4], [9.05, 4.07, 27.07], [6.98, 3.33, 26.5], [0.94, 9.74, 26.54], [9.06, 2.02, 26.19], [3.16, 10.33, 26.12], [9.24, 4.16, 24.8], [7.5, 0.39, 24.8], [7.63, 2.56, 24.41], [1.29, 8.81, 24.44], [2.96, 10.26, 23.88], [9.37, 1.61, 23.52], [8.02, 3.9, 22.66], [6.72, 1.73, 22.54], [1.59, 10.52, 22.2], [4.15, 10.5, 22.12], [9.15, 2.03, 21.13], [7.2, 3.06, 20.78], [8.82, 4.59, 20.19], [2.78, 10.85, 20.34], [7.13, 1.0, 20.07], [1.27, 9.23, 19.9], [6.02, 9.75, 30.83], [-4.48, 8.15, 30.79], [-4.36, 10.29, 30.66], [8.3, 5.61, 30.56], [6.16, 5.0, 30.26], [6.23, 7.17, 29.79], [4.86, 9.33, 28.78], [-5.21, 9.31, 28.72], [-3.99, 7.23, 28.43], [7.3, 5.08, 28.3], [6.02, 7.39, 27.4], [-4.77, 10.6, 27.07], [5.72, 9.86, 26.5], [5.97, 5.39, 26.54], [-4.76, 8.55, 26.19], [8.18, 5.97, 26.12], [-4.58, 10.69, 24.82], [6.24, 6.92, 24.82], [6.35, 9.08, 24.44], [6.32, 4.46, 24.45], [8.04, 5.91, 23.91], [-4.45, 8.14, 23.56], [-5.83, 10.42, 22.71], [5.44, 8.21, 22.6], [6.62, 6.14, 22.32], [-3.31, 6.14, 22.15], [-4.61, 8.61, 21.18], [5.94, 9.51, 20.89], [1.27, 0.11, 20.27], [7.84, 6.53, 20.55], [6.0, 7.48, 20.12], [6.23, 4.94, 20.02]], "largest_force_eV_per_A": 0.022}, "run_times": ["structure search with the learned potential PET-MAD and D3 (240 atoms): 215 s on 16 vCPUs (AMD EPYC).", "r²SCAN+rVV10 relaxation of a slab in our DFT code, 3 runs (80 to 240 atoms): 38 to 587 s each on 16 vCPUs (AMD EPYC, Intel Xeon).", "r²SCAN+rVV10 single point of a slab in our DFT code (240 atoms): 398 s on 60 vCPUs (AMD EPYC).", "r²SCAN+rVV10 single point of a slab in our DFT code, 2 runs (80 to 160 atoms): 56 to 584 s each on 16 vCPUs (AMD EPYC, Intel Xeon)."]}